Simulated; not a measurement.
{"formula": "Cs4CeTh3S8", "space_group": "R-3m", "property": "band gap", "method": {"name": "HSE06, without phonons or spin–orbit coupling", "program": "dft", "known_error": "In our tests HSE06 left no gap in two magnets that are measured to have one of about 1 eV or more."}, "notes": ["The calculation keeps the crystal's symmetry, so it could miss a gap that needs orbitals or charges to order, or atoms to pair.", "The remaining notes are on the crystal's structure and ground state.", "r²SCAN leaves the 4f electron of trivalent Ce at the Fermi level, which can make an insulator a metal. A partly filled 4f shell has several states in r²SCAN, and a calculation can end in one that is up to 0.1 eV per atom above the lowest.", "r²SCAN+rVV10 can give a metal moments that are too large, or that the real one lacks, and can choose the wrong order."], "caution": "The crystal's structure or ground state is in some doubt; see the notes after the results.", "values": {"band_gap_eV": 0.0}, "structure": {"cell": {"a": 8.327, "c": 24.261}, "sites": [["Cs", "3a", 0, 0, 0], ["Cs", "9e", 0.5, 0, 0], ["Ce", "3b", 0, 0, 0.5], ["Th", "9d", 0.5, 0, 0.5], ["S", "6c", 0, 0, 0.2306], ["S", "18h", 0.1635, 0.8365, 0.1028]], "relaxed_in": "r²SCAN+rVV10", "starting_structure": "a calculated one from the Alexandria database"}, "ground_state": {"method": "r²SCAN+rVV10", "program": "dft", "energy_above_hull_meV_per_atom": 43, "band_gap_eV": 0.0, "magnetic_order": "ferromagnetic", "kind_of_order_is_decided_in_this_method": false}, "notes_on_the_results": {"notes": ["Neither spin has a gap at the Fermi level in HSE06.", "The remaining notes are on the crystal's structure and ground state.", "The magnetic order is undecided, since the lowest states are too close to rank with confidence."]}, "run_times": {"this_property": ["HSE06 single point with band energies (16 atoms, 50 k-points, bands at 6 k-points, spin-polarised): 21 min on 16 vCPUs (Intel Xeon).", "HSE06 single point with band energies (16 atoms, 50 k-points, bands at 6 k-points, spin-polarised): 11 min on 32 vCPUs (Intel Xeon).", "PBEsol+U single point, 6 runs (16 atoms, 9 k-points, spin-polarised): 15 s to 5.2 min each on 4 vCPUs (Intel Xeon), summing to 16 min.", "PBEsol+U search for the lowest filling of the orbitals (16 atoms, 9 k-points, spin-polarised, light settings): 83 s on 4 vCPUs (Intel Xeon).", "Together these used 13 vCPU-hours."]}}